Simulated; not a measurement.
{"material": "amorphous Sc₀.₇Mg₀.₃O₁.₃₅ on monolayer WS₂", "family": "amorphous insulators on monolayer channels", "design": {"channel": "WS2", "host": "Sc", "guest": "Mg", "share": 0.3, "nitrogen": 0}, "what": "one periodic stack of amorphous Sc₀.₇Mg₀.₃O₁.₃₅ and monolayer WS₂, with two interfaces", "formula": "Mg16Sc38W12H8O77S24", "method": "A stack is periodic, with one perfect trigonal prismatic sheet of 12 formula units between the two faces of a film of the insulator. The film was melted and quenched alone by the learned potential PET-MAD, with every mass set to 25 u, and four hydrogens on each face, which extra anions balance (two H₂O in an oxide). Restraints kept it within 21 Å, the anions apart, and each hydrogen on an anion near its face. That potential, with D3's dispersion, laid the sheet on the film and set the stack's height. Then r²SCAN+rVV10 relaxed its atoms for up to about eight steps at Γ, and r²SCAN at one other k-point lined up the sheet and the film's middle by the potentials at their atoms. The insulator's edges are medians over 6 cells of the glass alone, which PET-MAD quenched and r²SCAN relaxed. They are from PBE0 with 1/ε∞ of exact exchange, in one snapshot of PET-MAD's zero-point and 300 K vibrations. The sheet is cut from the 2H crystal, as r²SCAN+rVV10 relaxes that. Its edges are the free sheet's in HSE06, each moved as spin–orbit coupling moves r²SCAN's. The code is our DFT code, but for the crystal, the spin–orbit shifts and the glass's ε∞, which are VASP's.", "check_against_measurements": {"summary": "This method failed its check, against 20 barriers for holes by photoemission on MoS₂ and WS₂ of one or more layers. A change of insulator was 1.31 eV off (root mean square), where 0.5 was allowed and predicting no change gives 1.28. The values were 1.0 eV off, and the worst, one each of TiO₂ and ZnO, 2.5 eV. Three changes of channel on silica were 0.95 eV off, against 0.57. Six conduction edges by internal photoemission were from 0.4 eV too low to 1.4 eV too high. These figures are from before hydrogen was tethered to the anions in the melt. The channel's gap, which the barrier for electrons subtracts, is unchecked, as are the density, the permittivity and the bonds.", "properties": {}}, "caveats": ["The barriers rest on the dipoles of the film's faces, which the potential and the assumed amount of hydrogen set, and the standard errors leave that out. The potential feels no long-range field, and nothing keeps a film unpolarised. So a stack's barriers are for the film's middle, between faces whose own can differ by 2 eV. An insulator that is grown on a sheet may meet it quite differently, and its screening of the sheet's gap isn't included.", "A stack has a gap if r²SCAN gives it over 0.3 eV at its one k-point. The others are averaged in, and the mean is unsound if they are the majority.", "By our own rule, a cell is partly crystallised if its cations' strongest Bragg peak is over half a perfect crystal's. Glassy ones have 0.15 to 0.4 of it, and some lie between.", "The hybrid's gaps of these glasses can miss those of real films by about 2 eV either way. Silica's is 9.9 eV against a measured 8.9 (Afanas'ev and Stesmans, 2000).", "The quick quench leaves defects in some films, such as molecules of water, or silicon with under four anions."], "this_stack": {"electron_barrier_ev": 2.714, "hole_barrier_ev": 1.041, "r2scan_gap_at_one_k_point_ev": 1.953}, "mean_of_all_stacks": {"electron_barrier_ev": 2.591, "hole_barrier_ev": 1.164, "percent_with_a_gap": 100.0}, "partly_crystallised": false, "strongest_bragg_peak_of_the_cations": 0.403, "closest_pair_across_without_hydrogen": {"atoms": "S–O", "angstrom": 2.76}, "hydrogens_on_no_anion": 0, "oxygens_with_two_or_more_hydrogens": 0, "quench_ps": 15.0, "structure_from_learned_potential": {"lattice_angstrom": [[10.97, 0.0, 0.0], [-5.485, 9.5, 0.0], [0.0, 0.0, 23.958]], "sites_fractional": [["W", 0.1995, 0.6824, 0.0681], ["S", 0.8673, 0.3485, 0.0018], ["S", 0.8673, 0.3494, 0.1328], ["W", 0.3658, 0.0142, 0.0679], ["S", 0.0341, 0.6826, 0.0023], ["S", 0.0322, 0.6814, 0.1332], ["W", 0.1965, 0.1794, 0.0667], ["S", 0.8655, 0.8484, 0.0024], ["S", 0.8647, 0.8474, 0.1333], ["W", 0.3662, 0.5166, 0.0669], ["S", 0.0313, 0.181, 0.0022], ["S", 0.0331, 0.1827, 0.133], ["W", 0.5328, 0.8486, 0.0682], ["S", 0.2001, 0.5165, 0.0023], ["S", 0.2005, 0.5159, 0.1331], ["W", 0.5347, 0.3486, 0.0662], ["S", 0.199, 0.0132, 0.0024], ["S", 0.1985, 0.0151, 0.1328], ["W", 0.6995, 0.6814, 0.0675], ["S", 0.3658, 0.3482, 0.0018], ["S", 0.364, 0.3466, 0.1293], ["W", 0.8669, 0.0153, 0.0683], ["S", 0.5334, 0.6829, 0.0028], ["S", 0.5328, 0.6813, 0.1328], ["W", 0.7019, 0.1826, 0.0673], ["S", 0.3666, 0.8484, 0.0031], ["S", 0.3668, 0.8491, 0.1335], ["W", 0.8676, 0.5152, 0.0671], ["S", 0.5328, 0.1799, 0.002], ["S", 0.5353, 0.1829, 0.1311], ["W", 0.0317, 0.8473, 0.068], ["S", 0.7004, 0.516, 0.0016], ["S", 0.7015, 0.5153, 0.1319], ["W", 0.0335, 0.349, 0.0677], ["S", 0.7006, 0.0147, 0.0035], ["S", 0.7003, 0.0156, 0.1332], ["O", 0.3868, 0.6484, 0.3469], ["Sc", 0.9086, 0.8757, 0.3166], ["O", 0.9052, 0.6642, 0.5157], ["Mg", 0.731, 0.9434, 0.7561], ["O", 0.5602, 0.0083, 0.3159], ["Sc", 0.8102, 0.9211, 0.4266], ["O", 0.904, 0.6674, 0.6424], ["O", 0.5529, 0.8599, 0.9068], ["Sc", 0.9045, 0.2693, 0.4469], ["Mg", 0.7081, 0.5335, 0.2599], ["Sc", 0.6038, 0.9992, 0.5033], ["Sc", 0.4282, 0.2611, 0.7172], ["O", 0.575, 0.0891, 0.5785], ["O", 0.3001, 0.31, 0.6607], ["O", 0.3015, 0.7193, 0.8124], ["O", 0.7324, 0.3832, 0.2952], ["O", 0.6047, 0.6164, 0.5435], ["O", 0.9708, 0.3818, 0.5204], ["O", 0.1092, 0.1904, 0.5603], ["Sc", 0.7738, 0.4757, 0.7857], ["O", 0.7974, 0.6628, 0.7481], ["Sc", 0.6545, 0.9871, 0.6347], ["O", 0.6445, 0.3392, 0.73], ["O", 0.4144, 0.0537, 0.7342], ["Sc", 0.155, 0.3989, 0.529], ["Sc", 0.8561, 0.7854, 0.8168], ["O", 0.861, 0.4034, 0.6402], ["O", 0.22, 0.8968, 0.2817], ["O", 0.0854, 0.5701, 0.2787], ["O", 0.0504, 0.8713, 0.3732], ["O", 0.3941, 0.2909, 0.5264], ["Sc", 0.9014, 0.0349, 0.5484], ["O", 0.2377, 0.365, 0.2535], ["O", 0.0917, 0.9871, 0.706], ["O", 0.6299, 0.3989, 0.4335], ["Sc", 0.763, 0.5293, 0.3706], ["Sc", 0.3872, 0.8251, 0.7345], ["O", 0.6067, 0.5711, 0.6489], ["Mg", 0.9051, 0.8242, 0.687], ["O", 0.6823, 0.404, 0.5622], ["Sc", 0.1375, 0.1121, 0.6381], ["Sc", 0.4668, 0.8606, 0.3709], ["Sc", 0.4817, 0.7394, 0.8426], ["Sc", 0.5839, 0.6387, 0.7258], ["Sc", 0.0332, 0.7822, 0.5754], ["O", 0.7832, 0.2282, 0.3775], ["O", 0.4542, 0.442, 0.7543], ["Mg", 0.1403, 0.1872, 0.3949], ["O", 0.7423, 0.1166, 0.7094], ["O", 0.2596, 0.0363, 0.589], ["O", 0.7217, 0.8478, 0.6818], ["O", 0.3278, 0.3649, 0.3757], ["O", 0.9438, 0.9117, 0.6022], ["O", 0.772, 0.6993, 0.4211], ["Mg", 0.1942, 0.0424, 0.2463], ["Sc", 0.7075, 0.542, 0.5007], ["Sc", 0.6096, 0.1375, 0.7621], ["O", 0.2075, 0.1375, 0.3194], ["Sc", 0.6039, 0.2033, 0.4124], ["O", 0.8795, 0.2075, 0.272], ["O", 0.4132, 0.8321, 0.5307], ["Sc", 0.4064, 0.33, 0.3076], ["Sc", 0.9213, 0.3882, 0.314], ["O", 0.2603, 0.8091, 0.3824], ["O", 0.4475, 0.8604, 0.6516], ["O", 0.0993, 0.3751, 0.3443], ["Mg", 0.9834, 0.7968, 0.4515], ["O", 0.3943, 0.6385, 0.7096], ["Mg", 0.2341, 0.5278, 0.2903], ["O", 0.9738, 0.9618, 0.4821], ["Sc", 0.2749, 0.7941, 0.47], ["Mg", 0.7107, 0.7514, 0.6047], ["Sc", 0.0464, 0.1929, 0.287], ["O", 0.4714, 0.9984, 0.4373], ["O", 0.7007, 0.2782, 0.8286], ["O", 0.9003, 0.9821, 0.7968], ["Sc", 0.5707, 0.6536, 0.3801], ["Sc", 0.2692, 0.0175, 0.369], ["O", 0.2495, 0.5953, 0.4748], ["Sc", 0.924, 0.2736, 0.673], ["Sc", 0.448, 0.4313, 0.5961], ["O", 0.7124, 0.8528, 0.3433], ["Sc", 0.7909, 0.2981, 0.5629], ["O", 0.8157, 0.0711, 0.4764], ["O", 0.0636, 0.8314, 0.8154], ["O", 0.5183, 0.4648, 0.2365], ["O", 0.9429, 0.0717, 0.3646], ["O", 0.7058, 0.2196, 0.4849], ["O", 0.6804, 0.8942, 0.5635], ["Sc", 0.0368, 0.602, 0.6738], ["O", 0.5837, 0.8272, 0.4405], ["O", 0.0449, 0.1956, 0.6914], ["O", 0.4539, 0.5419, 0.4486], ["O", 0.3361, 0.5339, 0.5749], ["O", 0.1797, 0.7685, 0.7261], ["O", 0.1159, 0.3072, 0.4533], ["Mg", 0.2129, 0.9653, 0.7602], ["O", 0.957, 0.5152, 0.7577], ["Mg", 0.3073, 0.6511, 0.6311], ["O", 0.1692, 0.7227, 0.6077], ["Sc", 0.71, 0.4561, 0.6495], ["Mg", 0.3518, 0.9143, 0.5959], ["O", 0.8752, 0.6819, 0.2984], ["O", 0.5949, 0.5214, 0.3328], ["O", 0.4117, 0.5275, 0.8712], ["Sc", 0.1078, 0.68, 0.8012], ["O", 0.4093, 0.1763, 0.2432], ["O", 0.2748, 0.1691, 0.7862], ["O", 0.4665, 0.1956, 0.3518], ["Mg", 0.4881, 0.2068, 0.5693], ["Sc", 0.0782, 0.1326, 0.7658], ["O", 0.643, 0.7481, 0.7996], ["O", 0.1623, 0.8721, 0.4985], ["O", 0.8478, 0.1594, 0.6023], ["O", 0.1623, 0.3395, 0.7863], ["O", 0.5088, 0.2957, 0.6393], ["Sc", 0.1981, 0.0859, 0.5132], ["Sc", 0.469, 0.6748, 0.5097], ["O", 0.9956, 0.0016, 0.2522], ["Mg", 0.3352, 0.3634, 0.8202], ["Sc", 0.0735, 0.7074, 0.329], ["Mg", 0.5743, 0.1836, 0.2875], ["O", 0.559, 0.9377, 0.7847], ["Sc", 0.2551, 0.487, 0.4059], ["Mg", 0.4215, 0.3422, 0.4437], ["O", 0.2643, 0.1306, 0.4347], ["O", 0.8078, 0.5936, 0.8589], ["O", 0.9498, 0.5412, 0.38], ["Mg", 0.7599, 0.0617, 0.3262], ["O", 0.126, 0.4765, 0.6663], ["Sc", 0.2464, 0.4243, 0.7138], ["H", 0.4835, 0.4386, 0.1994], ["H", 0.2668, 0.3748, 0.2151], ["H", 0.4448, 0.2202, 0.2076], ["H", 0.2936, 0.8868, 0.2643], ["H", 0.5757, 0.9562, 0.9035], ["H", 0.7804, 0.5624, 0.8967], ["H", 0.3769, 0.5115, 0.909], ["H", 0.7323, 0.266, 0.8643]]}, "structure_after_r2scan": {"lattice_angstrom": [[10.97, 0.0, 0.0], [-5.485, 9.5, 0.0], [0.0, 0.0, 23.958]], "sites_fractional": [["W", 0.2084, 0.6841, 0.0644], ["S", 0.8752, 0.349, 0.998], ["S", 0.8764, 0.3508, 0.1296], ["W", 0.3751, 0.016, 0.0645], ["S", 0.0427, 0.6836, 0.998], ["S", 0.0409, 0.6825, 0.1297], ["W", 0.2061, 0.1818, 0.0629], ["S", 0.8743, 0.8498, 0.9983], ["S", 0.8739, 0.8483, 0.1298], ["W", 0.3749, 0.5162, 0.0633], ["S", 0.0395, 0.1819, 0.998], ["S", 0.0418, 0.1835, 0.1296], ["W", 0.5417, 0.8502, 0.0648], ["S", 0.2082, 0.5173, 0.9984], ["S", 0.2086, 0.5164, 0.1293], ["W", 0.5415, 0.349, 0.0634], ["S", 0.208, 0.0146, 0.9984], ["S", 0.2064, 0.0157, 0.1292], ["W", 0.7081, 0.683, 0.0638], ["S", 0.3743, 0.3488, 0.9975], ["S", 0.3719, 0.3469, 0.1271], ["W", 0.8747, 0.0161, 0.0647], ["S", 0.5418, 0.6848, 0.9988], ["S", 0.5411, 0.6818, 0.1296], ["W", 0.7099, 0.1833, 0.0643], ["S", 0.3758, 0.8503, 0.9993], ["S", 0.3745, 0.8499, 0.1305], ["W", 0.8765, 0.5166, 0.0633], ["S", 0.542, 0.1816, 0.9984], ["S", 0.5438, 0.1838, 0.1289], ["W", 0.0402, 0.8482, 0.0639], ["S", 0.7083, 0.5163, 0.9982], ["S", 0.7103, 0.516, 0.1284], ["W", 0.0416, 0.3494, 0.0638], ["S", 0.7086, 0.0161, 0.9997], ["S", 0.709, 0.017, 0.1307], ["O", 0.3856, 0.6465, 0.3478], ["Sc", 0.9099, 0.8769, 0.3171], ["O", 0.9012, 0.6641, 0.5165], ["Mg", 0.7275, 0.9431, 0.7572], ["O", 0.5587, 0.0046, 0.3146], ["Sc", 0.8085, 0.921, 0.4268], ["O", 0.9004, 0.6661, 0.6435], ["O", 0.5582, 0.8704, 0.9066], ["Sc", 0.903, 0.2678, 0.4483], ["Mg", 0.7102, 0.5291, 0.2616], ["Sc", 0.601, 0.999, 0.5036], ["Sc", 0.4249, 0.2594, 0.719], ["O", 0.5732, 0.0886, 0.5787], ["O", 0.2974, 0.3099, 0.6622], ["O", 0.2982, 0.7223, 0.8149], ["O", 0.7295, 0.3763, 0.2939], ["O", 0.6011, 0.6146, 0.5447], ["O", 0.9684, 0.3777, 0.5221], ["O", 0.1054, 0.1896, 0.5615], ["Sc", 0.7673, 0.4753, 0.7867], ["O", 0.793, 0.6624, 0.7486], ["Sc", 0.6513, 0.9849, 0.636], ["O", 0.6409, 0.3371, 0.7311], ["O", 0.4107, 0.0515, 0.7362], ["Sc", 0.153, 0.3957, 0.5307], ["Sc", 0.8509, 0.7847, 0.8175], ["O", 0.8573, 0.4013, 0.6416], ["O", 0.2234, 0.8966, 0.2822], ["O", 0.0843, 0.5681, 0.2785], ["O", 0.0499, 0.8698, 0.3738], ["O", 0.3903, 0.2909, 0.5281], ["Sc", 0.8976, 0.0336, 0.5494], ["O", 0.2489, 0.3702, 0.2553], ["O", 0.087, 0.9863, 0.7076], ["O", 0.6279, 0.3985, 0.4335], ["Sc", 0.7622, 0.5322, 0.3725], ["Sc", 0.3829, 0.8268, 0.7358], ["O", 0.6039, 0.5701, 0.65], ["Mg", 0.9015, 0.8222, 0.6884], ["O", 0.6788, 0.4027, 0.5636], ["Sc", 0.1333, 0.1124, 0.6397], ["Sc", 0.4667, 0.8594, 0.3714], ["Sc", 0.4802, 0.7434, 0.8427], ["Sc", 0.5801, 0.6383, 0.7269], ["Sc", 0.0298, 0.7807, 0.5767], ["O", 0.7842, 0.2262, 0.3778], ["O", 0.4527, 0.4408, 0.756], ["Mg", 0.1395, 0.1836, 0.3966], ["O", 0.7386, 0.1148, 0.7104], ["O", 0.2577, 0.036, 0.5899], ["O", 0.7177, 0.8469, 0.6826], ["O", 0.3283, 0.3628, 0.377], ["O", 0.9418, 0.9115, 0.6028], ["O", 0.7707, 0.6984, 0.421], ["Mg", 0.198, 0.0428, 0.2486], ["Sc", 0.7032, 0.5391, 0.5022], ["Sc", 0.6069, 0.1367, 0.7635], ["O", 0.2079, 0.1359, 0.3213], ["Sc", 0.6053, 0.2036, 0.4124], ["O", 0.8826, 0.2062, 0.2719], ["O", 0.4103, 0.8323, 0.5309], ["Sc", 0.4064, 0.3261, 0.3104], ["Sc", 0.919, 0.3857, 0.3143], ["O", 0.2585, 0.8067, 0.383], ["O", 0.4443, 0.8595, 0.6531], ["O", 0.0996, 0.3736, 0.3445], ["Mg", 0.9812, 0.7974, 0.4529], ["O", 0.3902, 0.6379, 0.712], ["Mg", 0.2332, 0.5273, 0.2919], ["O", 0.9727, 0.9632, 0.4822], ["Sc", 0.271, 0.791, 0.4705], ["Mg", 0.7081, 0.7502, 0.6055], ["Sc", 0.0504, 0.1952, 0.2887], ["O", 0.4707, 0.998, 0.4364], ["O", 0.6948, 0.2776, 0.8304], ["O", 0.8956, 0.9819, 0.7988], ["Sc", 0.569, 0.6528, 0.3808], ["Sc", 0.2701, 0.0146, 0.3715], ["O", 0.2479, 0.5934, 0.4753], ["Sc", 0.9206, 0.2717, 0.674], ["Sc", 0.4445, 0.4302, 0.598], ["O", 0.7116, 0.8519, 0.3437], ["Sc", 0.787, 0.2958, 0.5642], ["O", 0.8121, 0.069, 0.4769], ["O", 0.0576, 0.8292, 0.817], ["O", 0.5265, 0.4456, 0.2274], ["O", 0.9434, 0.0696, 0.3644], ["O", 0.7049, 0.2204, 0.4851], ["O", 0.676, 0.8919, 0.5639], ["Sc", 0.0324, 0.6006, 0.6753], ["O", 0.5812, 0.8249, 0.4404], ["O", 0.0438, 0.197, 0.6933], ["O", 0.4526, 0.5412, 0.4495], ["O", 0.3332, 0.5334, 0.576], ["O", 0.1756, 0.7673, 0.7277], ["O", 0.1144, 0.3047, 0.4541], ["Mg", 0.2081, 0.9644, 0.762], ["O", 0.9515, 0.516, 0.7594], ["Mg", 0.3031, 0.6488, 0.6331], ["O", 0.1662, 0.722, 0.6093], ["Sc", 0.7064, 0.4542, 0.6506], ["Mg", 0.3487, 0.912, 0.5967], ["O", 0.8754, 0.6819, 0.2986], ["O", 0.5942, 0.5218, 0.3311], ["O", 0.4015, 0.5297, 0.8725], ["Sc", 0.1039, 0.6796, 0.8024], ["O", 0.4083, 0.1766, 0.2405], ["O", 0.271, 0.168, 0.7878], ["O", 0.4658, 0.1929, 0.3514], ["Mg", 0.4821, 0.2036, 0.5713], ["Sc", 0.0742, 0.1317, 0.768], ["O", 0.6398, 0.7478, 0.8007], ["O", 0.1598, 0.8709, 0.4995], ["O", 0.8444, 0.1567, 0.6034], ["O", 0.159, 0.3394, 0.7885], ["O", 0.5054, 0.2941, 0.6408], ["Sc", 0.1948, 0.0843, 0.5146], ["Sc", 0.4673, 0.6745, 0.511], ["O", 0.0009, 0.0035, 0.2519], ["Mg", 0.3327, 0.3645, 0.8214], ["Sc", 0.0727, 0.7064, 0.3291], ["Mg", 0.5692, 0.1778, 0.2861], ["O", 0.5559, 0.9365, 0.7864], ["Sc", 0.254, 0.4847, 0.4074], ["Mg", 0.4196, 0.341, 0.4461], ["O", 0.2653, 0.1293, 0.4363], ["O", 0.7951, 0.5924, 0.8597], ["O", 0.9464, 0.5385, 0.3793], ["Mg", 0.7591, 0.0605, 0.3256], ["O", 0.1219, 0.4753, 0.6679], ["Sc", 0.2422, 0.4225, 0.7154], ["H", 0.5028, 0.5119, 0.2122], ["H", 0.28, 0.3731, 0.2175], ["H", 0.4475, 0.254, 0.214], ["H", 0.2991, 0.8861, 0.2672], ["H", 0.5896, 0.9655, 0.8949], ["H", 0.7528, 0.5552, 0.8954], ["H", 0.3347, 0.5112, 0.902], ["H", 0.7296, 0.2668, 0.8657]]}, "definitions": "The barrier for holes is the channel's valence edge less the insulator's, and that for electrons is the insulator's conduction edge less the channel's. By our own rule, the glass's valence edge passes over one filled level for every 20 anions, which in oxides usually puts it 0.2 to 0.7 eV under the highest, and with nitrogen can put it further. Its conduction edge passes over up to as many empty levels that are spread over fewer than ten atoms.", "run_times": ["r²SCAN and HSE06 on the channel in our DFT code, 2 runs (3 to 12 atoms): 22 to 28 s each on 16 vCPUs (AMD EPYC, Intel Xeon).", "melt, quench and vibrations of the glass with PET-MAD, 6 runs (113 atoms): 2,331 to 2,720 s each on 4 vCPUs (AMD EPYC).", "r²SCAN relaxation of the glass in our DFT code, 6 runs (113 atoms): 90 to 636 s each on 16 vCPUs (AMD EPYC).", "levels of the glass in our DFT code, once with HSE06 and twice with dielectric-dependent PBE0, 6 runs (113 atoms): 336 to 521 s each on 16 vCPUs (AMD EPYC).", "melt and quench of the film with PET-MAD, 16 runs (139 atoms): 885 to 2,662 s each on 4 vCPUs (AMD EPYC, Intel Xeon).", "relaxation of the sheet on the film with PET-MAD and D3, 16 runs (175 atoms): 467 to 805 s each on 4 vCPUs (AMD EPYC).", "r²SCAN+rVV10 relaxation of the stack in our DFT code, 16 runs (175 atoms): 71 to 154 s each on 16 vCPUs (AMD EPYC, Intel Xeon)."]}